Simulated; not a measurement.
{"formula": "YCuZnAs2", "space_group": "P3m1", "property": "orbital make-up of the electronic states", "method": {"name": "r²SCAN, with Löwdin's projections of the states", "program": "our DFT code", "known_error": "In our tests on 61 crystals, our DFT code and VASP agreed within 0.05 eV on a centre and 1 point on a share nine times in ten, but another choice of orbitals often changes a share by 10 to 60% of itself, and typically moves a centre by 0.1 eV, or by 0.3 for an early metal's d and 0.7 for a metal's p."}, "notes": ["Our DFT code projects the states on free atoms' orbitals, made orthogonal by Löwdin's method, and our own script averages over energy, so counts and shares are approximate.", "A shell's centre is the mean energy of the middle 80% of its filled states, over all its element's atoms, and its marks are the means around their 10% and 90% points. Its count includes its share of the bonds, so a formally empty shell has one too.", "In our tests against measurement (in arXiv:1505.05245 and arXiv:2007.11150), r²SCAN put the d states of Zn and Cd 1.6 to 3.2 eV too high.", "Energies are from the valence-band top, and states are counted down to −12 eV, or −17 for Y 4d, Zn 3d, As 4s and As 4p. A shell may have gaps between its marks, so its centre is a mean and needn't be a level. Weight in a distant band can pull a mark far out, and the centre too.", "The shares of the highest filled and the lowest empty state are means over any states that are degenerate with them. Those within 0.3 eV can differ, since a flatter band nearby can outweigh that state.", "The rest of the states lies in shells that aren't named, such as most elements' outer s, or in no orbital, as between the atoms. Most metals' empty p shells aren't projected on, so their neighbours' counts and shares take in part of that weight.", "The d shell of Y is wide enough to take in part of the neighbours' states, so its weight in the filled states can be too high."], "caution": "The crystal's structure or ground state is in some doubt; see the notes after the results.", "values": {"filled_shells": {"Y 4d": {"electrons_per_atom": 2.1, "centre_eV": null, "lower_mark_eV": null, "upper_mark_eV": -1.4}, "Cu 3d": {"electrons_per_atom": 9.8, "centre_eV": -3.19, "lower_mark_eV": -4.3, "upper_mark_eV": -1.9}, "Zn 3d": {"electrons_per_atom": 10.0, "centre_eV": -8.19, "lower_mark_eV": -8.3, "upper_mark_eV": -7.9}, "As 4s": {"electrons_per_atom": 1.6, "centre_eV": -11.95, "lower_mark_eV": -12.6, "upper_mark_eV": -8.2}, "As 4p": {"electrons_per_atom": 4.3, "centre_eV": -3.74, "lower_mark_eV": -6.2, "upper_mark_eV": -1.5}}, "shares_within_0.3_eV_of_the_valence_band_top_percent": {"As 4p": 67, "Cu 3d": 18, "Y 4d": 9, "Zn 3d": 1, "the rest": 4}, "shares_within_0.3_eV_of_the_conduction_band_bottom_percent": {"Y 4d": 61, "As 4p": 13, "Cu 3d": 7, "As 4s": 1, "Zn 3d": 1, "the rest": 16}, "shares_of_the_highest_filled_state_percent": {"As 4p": 74, "Cu 3d": 18, "Y 4d": 5, "Zn 3d": 1, "the rest": 2}, "shares_of_the_lowest_empty_state_percent": {"Y 4d": 70, "As 4p": 9, "Cu 3d": 8, "the rest": 13}}, "structure": {"cell": {"a": 4.092, "c": 6.717}, "sites": [["Y", "1a", 0, 0, 0], ["Cu", "1b", "1/3", "2/3", 0.3427], ["Zn", "1c", "2/3", "1/3", 0.6059], ["As", "1b", "1/3", "2/3", 0.731], ["As", "1c", "2/3", "1/3", 0.2377]], "relaxed_in": "r²SCAN", "starting_structure": "a calculated one from the Materials Project"}, "ground_state": {"method": "r²SCAN", "program": "our DFT code", "energy_above_hull_meV_per_atom": 9, "magnetic_order": "none"}, "notes_on_the_results": {"notes": ["Part of Y 4d lies far down, among the s bands, which pull its lower mark down to −10.3 eV, and can pull its centre too, which comes out at −3.86 eV, so neither is given as a value.", "The remaining notes are on the crystal's structure and ground state.", "In r²SCAN, a gap as narrow as this crystal's is often half the real one, or less."]}, "run_times": {"this_property": ["Our DFT code, r²SCAN single point with density of states (5 atoms, 320 k-points, 2,304-point k-mesh for the density of states): 40 s on 4 vCPUs (AMD EPYC)."]}}